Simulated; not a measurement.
{"material": "amorphous B₆₀H₂₈Si₁₂ at 1.875 g/cm³", "family": "covalent amorphous films", "design": {"base": "B", "second": "H", "second_percent": 28, "third": "Si", "third_percent": 12, "fourth": null, "fourth_percent": 0, "packing": 88}, "nominal_atomic_percent": {"B": 60.0, "H": 28.0, "Si": 12.0}, "method": "One cell of this glass, which learned potentials quenched from the melt and DFT then relaxed. One cell's values scatter about the glass's. Springs hindered gas molecules from forming while it was hot, and where there is Si they also hinder any O from bonding to C or H. The density is an input. So fast a quench leaves far more dangling bonds than a real film has, and the composition may really crystallise or unmix. VASP then calculated the cells in r²SCAN+rVV10 at one k-point, without spin. A cell counts as relaxed if no force is over 0.15 eV/Å. A learned potential proposes how the ions follow a strain or a field, and directions in which it slides are pinned. That can leave one cell's modulus a fifth too high. The moduli are Voigt's averages, an upper bound. Neighbours are counted within 0.4 Å of the sum of their covalent radii but not across four-membered rings, and their means are over the atoms other than hydrogen. The mean bond length averages each kind of bond's median, and leaves out bonds to hydrogen. The formation energy is from the elements' crystals and molecules, whose runs had their own cutoff and k-meshes, with no correction. The electrons' responses are plain r²SCAN's. The spectrum is of independent electrons on a finer mesh, with the empty bands raised by HSE06's shift. The index is at 633 nm, from ε∞ in a finite field, with that spectrum's dispersion. A defect's absorption can pull a cell's index below √ε∞.", "check_against_measurements": {"summary": "Against measurements on deposited films, at their measured densities, this method's mean error, and its root-mean-square error in a change, were: Young's modulus 15% high and 31% (9 cases, and 4 with no value); index 31% high and 76% (10 cases, and 7 with no value); dielectric constant κ 4% low and 23% (13 cases, and 1 with no value). Over amorphous materials of all sorts, they were 1% high and 2% for 50 bond lengths, and 1% high and 13% for 53 coordination numbers. The index did no better than predicting no change. No formation energy or thermal conductivity was compared.", "properties": {"Young's modulus": {"bar": "missed, with an error in a change of 31%, against a bar of 22% and 143% for predicting no change", "least_change_taken_as_resolved": "37%"}, "dielectric constant κ": {"bar": "missed, with an error in a change of 23%, against a bar of 15% and 40% for predicting no change", "least_change_taken_as_resolved": "27%"}, "mean bond length": {"bar": "missed, with an error in a change of 2.7% among films, against a bar of 2% and 22% for predicting no change", "least_change_taken_as_resolved": "4%"}, "mean coordination number": {"bar": "missed, with an error in a change of 13% (15% among films), against a bar of 10% and 69% for predicting no change", "least_change_taken_as_resolved": "17%"}}, "failed": {"refractive index": "an error in a change of 76%, against a bar of 3.5% and 18% for predicting no change"}}, "atoms_in_the_cell": {"B": 75, "H": 35, "Si": 15}, "density_g_per_cm3": 1.875, "youngs_modulus_gpa": 113.621, "mean_coordination": 5.678, "mean_bond_length_angstrom": 1.855, "formation_energy_ev_per_atom": 0.126, "pressure_gpa": 1.077, "bulk_modulus_gpa": 71.457, "shear_modulus_gpa": 46.001, "failures": [], "structure_from_the_learned_potential": {"cubic_cell_side_angstrom": 10.392, "positions_angstrom": {"B": [[0.7, 0.079, 5.575], [5.15, 2.824, 4.689], [1.179, 9.93, 2.705], [1.779, 8.225, 2.302], [6.589, 9.325, 7.792], [7.123, 7.612, 8.415], [6.264, 0.204, 9.018], [0.406, 4.515, 0.817], [7.99, 8.084, 0.812], [3.232, 3.098, 8.189], [8.371, 3.1, 3.893], [9.272, 7.848, 8.527], [2.85, 0.47, 3.522], [2.945, 9.496, 2.333], [0.619, 5.616, 3.91], [1.858, 8.634, 9.276], [4.076, 8.198, 4.728], [1.292, 5.379, 8.595], [7.623, 0.444, 10.13], [7.929, 4.38, 2.84], [8.022, 4.753, 4.709], [0.239, 8.74, 5.239], [2.712, 7.028, 5.064], [6.248, 8.545, 0.892], [4.075, 4.493, 8.929], [1.211, 1.839, 0.253], [9.466, 8.155, 10.212], [10.333, 10.002, 4.061], [3.42, 7.916, 3.02], [7.028, 4.329, 6.242], [0.905, 7.213, 4.697], [2.014, 5.213, 3.014], [9.264, 9.603, 8.991], [0.619, 2.43, 9.139], [2.338, 0.599, 5.334], [2.77, 2.934, 0.896], [6.802, 5.505, 3.443], [6.615, 7.278, 10.137], [1.357, 3.628, 8.098], [7.219, 2.818, 2.671], [1.638, 4.217, 4.488], [1.508, 7.845, 6.176], [6.004, 10.199, 0.323], [8.914, 9.682, 0.334], [8.269, 6.991, 9.711], [5.541, 2.815, 3.037], [7.418, 9.777, 1.193], [6.814, 2.06, 4.316], [10.266, 3.017, 0.198], [1.946, 6.861, 3.428], [2.104, 9.611, 6.427], [0.103, 4.247, 9.35], [2.077, 4.528, 1.444], [3.154, 4.542, 0.084], [6.409, 5.471, 5.087], [6.261, 4.244, 2.332], [6.295, 2.753, 5.988], [0.318, 8.422, 3.404], [1.584, 5.596, 0.033], [5.258, 4.546, 3.846], [7.823, 0.128, 8.253], [2.136, 9.838, 8.14], [3.205, 8.262, 6.196], [2.696, 4.727, 7.761], [8.198, 8.911, 7.73], [3.347, 9.458, 9.42], [3.903, 3.043, 9.835], [7.942, 3.045, 5.517], [4.066, 9.518, 3.639], [1.087, 3.053, 1.521], [2.886, 5.735, 9.174], [2.354, 2.44, 9.539], [5.409, 4.219, 5.628], [3.687, 9.803, 5.424], [1.204, 0.782, 4.062]], "H": [[4.584, 10.376, 5.947], [6.848, 6.619, 3.035], [5.174, 4.862, 8.69], [9.434, 4.529, 8.899], [5.901, 4.589, 1.257], [7.539, 10.186, 2.306], [9.514, 2.621, 3.747], [4.905, 2.459, 10.076], [3.673, 2.408, 7.341], [6.93, 0.876, 4.303], [3.795, 7.862, 7.151], [5.17, 9.861, 3.344], [10.368, 0.667, 6.331], [8.48, 5.84, 9.892], [5.972, 9.312, 6.781], [9.215, 10.369, 3.867], [5.171, 7.785, 4.866], [7.35, 4.724, 7.318], [4.127, 7.206, 2.391], [6.052, 2.013, 6.876], [6.069, 6.246, 10.366], [3.364, 6.824, 9.158], [8.123, 1.077, 7.607], [6.79, 6.785, 7.634], [6.262, 6.57, 5.495], [3.328, 0.027, 8.49], [5.561, 1.079, 8.632], [4.139, 2.271, 4.927], [8.846, 2.589, 6.162], [4.484, 4.579, 6.334], [4.232, 5.074, 3.54], [2.621, 1.604, 5.889], [8.437, 4.68, 1.753], [5.629, 8.148, 1.81], [7.572, 2.048, 1.765]], "Si": [[0.988, 2.623, 3.479], [8.728, 1.847, 0.624], [9.845, 5.396, 2.255], [3.972, 10.324, 0.772], [0.105, 0.303, 1.171], [0.812, 7.255, 7.974], [9.168, 7.956, 6.315], [5.308, 8.765, 9.351], [9.567, 5.771, 5.499], [1.182, 7.592, 0.456], [0.619, 4.12, 6.243], [0.518, 0.397, 8.885], [3.9, 1.864, 2.263], [9.413, 7.578, 2.063], [2.949, 5.159, 5.782]]}}, "structure_relaxed_by_dft": {"cubic_cell_side_angstrom": 10.392, "positions_angstrom": {"B": [[0.686, 10.288, 5.616], [5.072, 2.95, 4.738], [1.102, 9.909, 2.697], [1.763, 8.238, 2.268], [6.571, 9.283, 7.841], [6.618, 7.615, 8.446], [6.273, 0.194, 9.097], [0.422, 4.502, 0.749], [7.947, 8.032, 0.718], [3.256, 3.072, 8.142], [8.3, 2.97, 4.005], [9.509, 7.865, 8.517], [2.764, 0.48, 3.547], [2.907, 9.533, 2.329], [0.664, 5.538, 3.949], [1.889, 8.699, 9.271], [4.118, 8.272, 4.7], [1.366, 5.424, 8.527], [7.484, 0.513, 10.286], [7.948, 4.236, 2.864], [8.013, 4.667, 4.711], [0.077, 8.625, 5.163], [2.75, 7.101, 5.011], [6.267, 8.493, 0.989], [4.132, 4.464, 8.931], [1.159, 1.779, 0.124], [9.469, 8.128, 10.2], [10.279, 9.947, 4.068], [3.391, 7.958, 3.024], [6.975, 4.403, 6.279], [0.953, 7.184, 4.702], [2.055, 5.232, 2.951], [9.398, 9.497, 8.974], [0.562, 2.49, 9.048], [2.292, 0.587, 5.346], [2.845, 3.045, 0.851], [6.899, 5.472, 3.418], [6.536, 7.249, 10.171], [1.415, 3.629, 8.003], [7.165, 2.749, 2.717], [1.841, 4.206, 4.414], [1.533, 7.98, 6.128], [5.949, 10.162, 0.429], [8.863, 9.7, 0.232], [8.14, 7.113, 9.382], [5.459, 2.853, 3.107], [7.435, 9.744, 1.217], [6.691, 2.089, 4.432], [10.213, 3.066, 0.098], [1.947, 6.871, 3.388], [2.254, 9.683, 6.471], [0.138, 4.313, 9.293], [2.082, 4.567, 1.368], [3.238, 4.525, 0.055], [6.473, 5.534, 5.027], [6.314, 4.2, 2.317], [6.171, 2.889, 6.102], [0.269, 8.357, 3.343], [1.551, 5.621, 10.314], [5.297, 4.628, 3.832], [7.858, 10.36, 8.495], [2.255, 9.909, 8.164], [3.253, 8.312, 6.185], [2.779, 4.717, 7.717], [8.096, 8.554, 7.895], [3.366, 9.53, 9.495], [3.905, 2.987, 9.795], [7.846, 3.027, 5.61], [4.042, 9.613, 3.62], [1.155, 3.018, 1.427], [2.951, 5.71, 9.179], [2.324, 2.418, 9.513], [5.387, 4.371, 5.654], [3.741, 9.877, 5.412], [1.138, 0.726, 4.089]], "H": [[4.638, 0.09, 5.899], [7.025, 6.566, 2.961], [5.245, 4.789, 8.682], [9.495, 4.682, 8.84], [6.004, 4.499, 1.212], [7.648, 10.107, 2.336], [9.369, 2.448, 3.86], [4.878, 2.351, 10.032], [3.735, 2.374, 7.312], [6.716, 0.899, 4.476], [3.818, 7.863, 7.138], [5.122, 10.0, 3.279], [10.358, 0.44, 6.414], [8.269, 5.932, 9.338], [6.057, 9.479, 6.794], [9.17, 10.357, 3.9], [5.229, 7.878, 4.79], [7.32, 4.851, 7.326], [4.113, 7.269, 2.381], [5.899, 2.196, 7.018], [6.064, 6.199, 0.063], [3.399, 6.816, 9.173], [8.246, 0.86, 7.801], [6.223, 6.774, 7.707], [6.425, 6.65, 5.435], [3.403, 0.097, 8.559], [5.618, 1.064, 8.63], [4.034, 2.438, 4.983], [8.694, 2.558, 6.321], [4.575, 4.868, 6.423], [4.322, 5.214, 3.493], [2.494, 1.641, 5.857], [8.666, 4.372, 1.87], [5.746, 8.111, 1.973], [7.473, 1.875, 1.912]], "Si": [[1.422, 2.519, 3.373], [8.697, 1.885, 0.713], [9.964, 5.361, 2.273], [3.957, 0.025, 0.853], [0.013, 0.323, 1.162], [0.951, 7.305, 7.91], [9.125, 7.768, 6.353], [5.243, 8.776, 9.442], [9.555, 5.619, 5.462], [1.208, 7.608, 0.413], [0.728, 4.066, 6.1], [0.543, 0.412, 8.82], [3.849, 1.945, 2.245], [9.337, 7.508, 2.013], [3.037, 5.211, 5.731]]}}, "run_times": ["melt and quenches on learned NEPs in LAMMPS, and an anneal on PET-MAD-S 1.6, 6 runs (125 atoms): 7,344 to 7,762 s each on 4 vCPUs (AMD EPYC).", "r²SCAN+rVV10 relaxation in VASP, 6 runs (125 atoms): 363 to 959 s each on 16 vCPUs (AMD EPYC, Intel Xeon).", "r²SCAN response to a field in VASP, 4 runs (125 atoms): 583 to 1,073 s each on 16 vCPUs (AMD EPYC).", "r²SCAN+rVV10 force constants in VASP, 4 runs (125 atoms): 403 to 610 s each on 16 vCPUs (AMD EPYC, Intel Xeon).", "r²SCAN+rVV10 elastic constants in VASP, 6 runs (125 atoms): 704 to 1,484 s each on 16 vCPUs (AMD EPYC).", "HSE06 levels in VASP, 4 runs (125 atoms): 58 to 87 s each on 16 vCPUs (AMD EPYC).", "r²SCAN optical spectrum in VASP, 4 runs (125 atoms): 275 to 445 s each on 16 vCPUs (AMD EPYC)."]}